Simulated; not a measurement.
{"formula": "CaY3Pd12", "space_group": "P4/mmm", "property": "orbital make-up of the electronic states", "method": {"name": "r²SCAN, with Löwdin's projections of the states", "program": "our DFT code", "known_error": "In our tests on 61 crystals, our DFT code and VASP agreed within 0.05 eV on a centre and 1 point on a share nine times in ten, but another choice of orbitals often changes a share by 10 to 60% of itself, and typically moves a centre by 0.1 eV, or by 0.3 for an early metal's d and 0.7 for a metal's p."}, "notes": ["Our DFT code projects the states on free atoms' orbitals, made orthogonal by Löwdin's method, and our own script averages over energy, so counts and shares are approximate.", "A shell's centre is the mean energy of the middle 80% of its filled states, over all its element's atoms, and its marks are the means around their 10% and 90% points. Its count includes its share of the bonds, so a formally empty shell has one too.", "Energies are from the Fermi level, and states are counted down to −12 eV, or −17 for Y 4d. A shell may have gaps between its marks, so its centre is a mean and needn't be a level. Weight in a distant band can pull a mark far out, and the centre too.", "Densities of states are of both spins, and are converged to about 5%, except beside narrow peaks and in dips. Those at the Fermi level are averaged over about 0.1 eV, so beside a steep edge they take in its tail.", "The rest of the states lies in shells that aren't named, such as most elements' outer s, or in no orbital, as between the atoms. Most metals' empty p shells aren't projected on, so their neighbours' counts and shares take in part of that weight.", "The empty d shell of Ca is projected on for the shares, and not for the counts.", "The d shells of Ca and Y are wide enough to take in part of the neighbours' states, so their weight in the filled states and at the Fermi level can be too high."], "structure": {"cell": {"a": 4.096, "c": 16.373}, "sites": [["Ca", "1a", 0, 0, 0], ["Y", "1b", 0, 0, 0.5], ["Y", "2g", 0, 0, 0.2494], ["Pd", "1c", 0.5, 0.5, 0], ["Pd", "1d", 0.5, 0.5, 0.5], ["Pd", "2h", 0.5, 0.5, 0.2505], ["Pd", "4i", 0, 0.5, 0.1264], ["Pd", "4i", 0, 0.5, 0.3753]], "relaxed_in": "r²SCAN", "starting_structure": "a calculated one from the Alexandria database"}, "values": {"filled_shells": {"Y 4d": {"electrons_per_atom": 2.0, "centre_eV": -2.79, "lower_mark_eV": -4.3, "upper_mark_eV": -0.6}, "Pd 4d": {"electrons_per_atom": 9.4, "centre_eV": -2.45, "lower_mark_eV": -4.0, "upper_mark_eV": -0.9}}, "states_at_the_fermi_level_per_eV_per_atom": 0.49, "mean_states_per_eV_per_atom_in_ranges_from_the_fermi_level": {"−1.5 to 0 eV": 1.18, "−0.3 to 0 eV": 0.78, "0 to 0.3 eV": 0.32, "0 to 1.5 eV": 0.18}, "shares_at_the_fermi_level_percent": {"Pd 4d": 56, "Y 4d": 14, "Ca 3d": 4, "the rest": 26}, "states_at_the_fermi_level_per_eV_per_atom_of_its_element": {"Ca 3d": 0.27, "Y 4d": 0.37, "Pd 4d": 0.36}}, "ground_state": {"method": "r²SCAN", "program": "our DFT code", "energy_above_hull_meV_per_atom": 13, "magnetic_order": "none"}, "notes_on_the_results": {"notes": ["Within 1.5 eV of the Fermi level the density of states, per eV and atom and averaged over about 0.1 eV, is highest (2.33) at the lower end of that range. Within 1.5 eV of the Fermi level it is lowest (0.061) at the upper end of that range."]}, "run_times": {"this_property": ["Our DFT code, r²SCAN single point with density of states, 2 runs (16 atoms, 243 k-points, 1,024-point k-mesh for the density of states): 60 to 76 s each on 16 vCPUs (Intel Xeon).", "Of these, the runs added for the analysis of the shells (methods run: r²SCAN) used 16 vCPU-minutes.", "Of these, the runs added for the analysis of the Fermi level (methods run: r²SCAN) used 20 vCPU-minutes.", "A calculation may also rest on runs that weren't added for it."]}}